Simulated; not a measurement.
{"formula": "Ca2InGaO5", "space_group": "Cmc2_1", "property": "electronic permittivity and Born charges", "method": {"name": "HSE06 perturbation theory, with the ions held, on the structure from r²SCAN", "program": "dft", "known_error": "In our tests of HSE06 on 19 crystals without moments, the electronic permittivity was typically 2% from the measured one, and at worst 35% too low."}, "notes": ["The indices and the reflectance, at normal incidence, hold well below the gap and above the vibrations, and the polarisability is by Clausius and Mossotti's relation. A single permittivity is a mean over directions, and the single index and the reflectance follow from the mean electronic permittivity. The principal indices are listed lowest first, and the birefringence is their spread.", "Tensors have x along a and y in the plane of a and b, and a Born tensor is that of the atom at its site's listed position, with a row for each direction of the field. An element's sites are numbered in the structure's order.", "The structure's stability wasn't tested in HSE06.", "The remaining notes are on the crystal's structure and ground state.", "The gap in r²SCAN is typically 20 to 30% too narrow, by our tests."], "structure": {"cell": {"a": 3.217, "b": 13.445, "c": 10.706}, "sites": [["Ca", "4a", 0, 0.1251, 0], ["Ca", "4a", 0, 0.1277, 0.4817], ["In", "4a", 0, 0.2356, 0.7271], ["Ga", "4a", 0, 0.4961, 0.2514], ["O", "4a", 0, 0.067, 0.7052], ["O", "4a", 0, 0.2738, 0.3634], ["O", "4a", 0, 0.284, 0.0894], ["O", "4a", 0, 0.3869, 0.664], ["O", "4a", 0, 0.4917, 0.9232]], "relaxed_in": "r²SCAN", "starting_structure": "a calculated one from the Alexandria database"}, "values": {"electronic_permittivity": 3.54, "refractive_index": 1.88, "principal_refractive_indices": [1.864, 1.87, 1.906], "birefringence": 0.042, "reflectance_below_the_gap": 0.093, "electronic_polarisability_Å3_per_formula_unit": 12.7, "electronic_permittivity_tensor": [[3.63, 0, 0], [0, 3.5, 0], [0, 0, 3.47]], "born_charges_e": [{"site": "Ca1", "mean": 2.43, "tensor": [[2.33, 0, 0], [0, 2.35, 0.12], [0, 0.11, 2.62]]}, {"site": "Ca2", "mean": 2.39, "tensor": [[2.32, 0, 0], [0, 2.44, 0.06], [0, 0.19, 2.4]]}, {"site": "In", "mean": 3.2, "tensor": [[3.56, 0, 0], [0, 3.2, -0.12], [0, -0.12, 2.83]]}, {"site": "Ga", "mean": 2.76, "tensor": [[2.92, 0, 0], [0, 2.77, -0.2], [0, -0.12, 2.57]]}, {"site": "O1", "mean": -2.12, "tensor": [[-2.44, 0, 0], [0, -2.28, 0.14], [0, 0.17, -1.64]]}, {"site": "O2", "mean": -2.2, "tensor": [[-2.48, 0, 0], [0, -1.83, 0.03], [0, -0.01, -2.3]]}, {"site": "O3", "mean": -2.27, "tensor": [[-2.54, 0, 0], [0, -1.99, 0.11], [0, 0.11, -2.27]]}, {"site": "O4", "mean": -2.1, "tensor": [[-1.73, 0, 0], [0, -2.59, -0.2], [0, -0.22, -1.99]]}, {"site": "O5", "mean": -2.08, "tensor": [[-1.95, 0, 0], [0, -2.08, 0.07], [0, 0.13, -2.22]]}]}, "ground_state": {"method": "r²SCAN", "program": "dft", "energy_above_hull_meV_per_atom": 13, "magnetic_order": "none"}, "run_times": {"this_property": ["HSE06 single point (18 atoms, 12 k-points): 14 s on 16 vCPUs (AMD EPYC).", "HSE06 DFPT permittivity and Born charges with their ground state (18 atoms, 12 k-points, further k-points of its own for the field's response): 53 s on 16 vCPUs (AMD EPYC).", "Together these used 18 vCPU-minutes."]}}